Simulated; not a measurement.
{"formula": "YRh2", "space_group": "Fd-3m", "property": "relaxed structure and ground state", "method": {"name": "SCAN", "program": "VASP 6.6.1", "in_general": "The crystal is relaxed with density functional theory in VASP, a plane-wave PAW code, using SCAN, a meta-GGA functional, with spin. DFT starts from a learned potential's guess (PET-MAD or PET-OMat) where that lies near the starting structure, and from the starting structure too where the guess goes far. A few collinear magnetic orders are tried wherever a moment survives, and the relaxation keeps the starting symmetry unless such an order lowers it. All this is at 0 K, for perfectly ordered crystals, without zero-point energy, spin–orbit coupling, a Hubbard U or long-range dispersion forces. VASP gives the energies, forces and stresses, and our own optimiser moves the atoms and the cell, with the stress corrected for the finite cutoff."}, "structure": {"origin_choice": 2, "cell": {"a": 7.467}, "sites": [["Y", "8a", 0.125, 0.125, 0.125], ["Rh", "16d", 0.5, 0.5, 0.5]], "relaxed_in": "SCAN", "starting_structure": "a measured one from the Crystallography Open Database", "before_relaxation": {"space_group": "Fd-3m", "origin_choice": 2, "cell": {"a": 7.488}, "sites": [["Y", "8a", 0.125, 0.125, 0.125], ["Rh", "16d", 0.5, 0.5, 0.5]]}}, "values": {"volume_Å3_per_atom": 17.35, "density_g_per_cm3": 9.4, "formation_energy_eV_per_atom": -0.823, "band_gap_eV": 0.0, "magnetic_order": "none"}, "measured": ["Measured at an unlisted temperature: a = 7.488 Å (Transactions of the American Society for Metals 53, 479, 1961; COD 1537870). The relaxed volume is 0.8% smaller."], "notes_on_the_results": {"notes": ["Relaxed YRh₂: space group Fd-3m, 6 atoms in the primitive cell, 17.35 Å³ per atom, 9.40 g/cm³", "Neighbours: Y has 12 Rh at 3.10 Å and 4 Y at 3.23 Å. Rh has 6 Rh at 2.64 Å and 6 Y at 3.10 Å [icosahedron].", "Formation energy: −0.823 eV per atom, from hcp Y (space group P6_3/mmc, ferromagnetic in SCAN, unlike the real metal) and fcc Rh (space group Fm-3m).", "Magnetism: no moments. No lower state came from starting with parallel spins.", "Band gap (SCAN): none, so it is a metal. The density of states at the Fermi level, averaged over about 0.1 eV, is 0.48 per eV per atom."]}, "run_times": {"this_calculation": ["VASP, SCAN single point, 4 runs (6 atoms): from 53 s (6×6×6 k-mesh, light settings) to 2.0 min (432 k-points) on 4 vCPUs (Intel Xeon), summing to 5.8 min.", "The learned potential PET-OMat, finite-difference Hessian to precondition DFT's relaxation (6 atoms): 11 s on 4 vCPUs (AMD EPYC).", "VASP, SCAN relaxation (6 atoms, 6×6×6 k-mesh, 2 steps): 3.0 min on 4 vCPUs (Intel Xeon).", "VASP, SCAN single point with band energies (6 atoms, 432 k-points, bands at 45 k-points): 3.5 min on 4 vCPUs (Intel Xeon).", "Together these used 50 vCPU-minutes."]}}